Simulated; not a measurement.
{"formula": "Fe4GaAl5", "space_group": "Pmmm", "property": "phonon spectrum", "method": {"name": "harmonic phonons by finite displacements in r²SCAN", "program": "Our DFT code for the forces and phonopy 4.13 for the interpolation, with our own scripts for the force constants and sums", "known_error": "In our tests of r²SCAN, 11 of 136 crystals with a measured structure had an imaginary mode, and in 7 crystals whose lowest mode was at 20i to 73i cm⁻¹, VASP's lay within 9 cm⁻¹ of it."}, "notes": ["The force constants are from frozen waves at 14 distinct wavevectors, on a superlattice that is at least 12 Å across.", "The k-mesh stands for a supercell 42 Å across, and not the 48 or more that we aim at in a metal, to keep within our limits on one calculation's memory and time. The softest waves were calculated again with more k-points.", "The electrons are smeared by 0.15 eV, which weakens any anomaly that comes from the Fermi surface.", "The zone's boundary is listed only where a wave doubles the cell.", "The k-points can move a metal's low modes far: in our tests a denser mesh raised one by half in one metal, and made a large imaginary one real in another.", "The dispersion's lines are in the reciprocal axes of the conventional cell, and run from Γ up to the wave that doubles the primitive cell. A point with * is interpolated, which is least sure for the lowest branches, and can make a real mode imaginary.", "A negative frequency is an imaginary one.", "Wavevectors q are in the reciprocal axes of the conventional cell.", "The remaining notes are on the crystal's structure and ground state.", "r²SCAN puts the magnetic metals Cr, Fe and Co too low in energy beside many of their compounds, so one that has been made can seem unstable, most of all where that element is among its competing phases.", "r²SCAN can give a metal moments that are too large, or that the real one lacks, and can choose the wrong order."], "caution": "Some of these results are doubtful; see the notes after them.", "structure": {"cell": {"a": 2.958, "b": 3.186, "c": 13.724}, "sites": [["Fe", "2q", 0, 0, 0.2011], ["Fe", "2q", 0, 0, 0.4086], ["Ga", "1a", 0, 0, 0], ["Al", "1h", 0.5, 0.5, 0.5], ["Al", "2t", 0.5, 0.5, 0.1137], ["Al", "2t", 0.5, 0.5, 0.3029]], "relaxed_in": "r²SCAN", "starting_structure": "a calculated one from the Alexandria database"}, "values": {"has_imaginary_modes": true, "most_imaginary_frequency_cm-1": -39, "most_imaginary_at": "q = (0, 1/2, 0)", "highest_frequency_cm-1": 419, "optical_frequencies_at_gamma_cm-1": [89, 99, 108, 112, 142, 142, 156, 169, 185, 193, 198, 230, 248, 265, 267, 285, 299, 303, 305, 316, 325, 325, 333, 335, 350, 398, 402], "frequencies_at_zone_boundary_cm-1": {"q = (0, 1/2, 0)": [-39, 41, 107, 128, 131, 161, 177, 196, 198, 202, 206, 209, 213, 225, 232, 235, 236, 240, 251, 263, 267, 271, 305, 306, 310, 346, 347, 351, 402, 415], "q = (0, 1/2, 1/2)": [-31, 31, 117, 127, 131, 153, 172, 197, 198, 202, 211, 212, 225, 232, 234, 235, 235, 240, 246, 263, 269, 271, 284, 306, 315, 345, 352, 360, 393, 419], "q = (0, 0, 1/2)": [47, 52, 54, 57, 66, 86, 137, 137, 144, 152, 181, 181, 188, 201, 232, 248, 264, 267, 286, 302, 303, 306, 310, 323, 326, 333, 338, 350, 393, 406], "q = (1/2, 1/2, 0)": [74, 96, 98, 108, 157, 166, 171, 185, 190, 192, 207, 208, 211, 215, 217, 257, 279, 282, 296, 298, 309, 332, 334, 339, 342, 349, 367, 369, 388, 401], "q = (1/2, 1/2, 1/2)": [80, 89, 101, 105, 160, 177, 178, 182, 182, 183, 196, 208, 214, 216, 229, 260, 275, 276, 295, 300, 312, 331, 333, 339, 341, 351, 367, 369, 388, 402], "q = (1/2, 0, 0)": [101, 135, 144, 153, 158, 175, 183, 211, 211, 223, 224, 224, 241, 246, 249, 251, 260, 260, 283, 290, 292, 300, 303, 326, 342, 344, 356, 368, 396, 408], "q = (1/2, 0, 1/2)": [107, 135, 140, 144, 167, 169, 187, 211, 212, 217, 221, 229, 243, 245, 250, 251, 260, 272, 283, 284, 290, 293, 300, 326, 343, 353, 355, 369, 388, 412]}, "dispersion_cm-1": {"(ζ, 0, 0)": {"ζ = 0": [0, 0, 0, 89, 99, 108, 112, 142, 142, 156, 169, 185, 193, 198, 230, 248, 265, 267, 285, 299, 303, 305, 316, 325, 325, 333, 335, 350, 398, 402], "ζ = 1/4": [92, 108, 110, 118, 141, 149, 152, 163, 176, 186, 192, 204, 212, 216, 218, 266, 274, 274, 280, 286, 306, 309, 311, 328, 331, 339, 348, 353, 393, 404], "ζ = 1/2": [101, 135, 144, 153, 158, 175, 183, 211, 211, 223, 224, 224, 241, 246, 249, 251, 260, 260, 283, 290, 292, 300, 303, 326, 342, 344, 356, 368, 396, 408]}, "(0, ζ, 0)": {"ζ = 0": [0, 0, 0, 89, 99, 108, 112, 142, 142, 156, 169, 185, 193, 198, 230, 248, 265, 267, 285, 299, 303, 305, 316, 325, 325, 333, 335, 350, 398, 402], "ζ = 1/4*": [77, 81, 103, 111, 112, 119, 137, 154, 154, 174, 175, 201, 206, 208, 219, 246, 257, 272, 281, 283, 290, 293, 308, 316, 322, 329, 352, 354, 397, 407], "ζ = 1/2": [-39, 41, 107, 128, 131, 161, 177, 196, 198, 202, 206, 209, 213, 225, 232, 235, 236, 240, 251, 263, 267, 271, 305, 306, 310, 346, 347, 351, 402, 415]}, "(0, 0, ζ)": {"ζ = 0": [0, 0, 0, 89, 99, 108, 112, 142, 142, 156, 169, 185, 193, 198, 230, 248, 265, 267, 285, 299, 303, 305, 316, 325, 325, 333, 335, 350, 398, 402], "ζ = 1/4*": [25, 27, 38, 74, 80, 112, 121, 129, 150, 163, 165, 187, 190, 199, 231, 248, 265, 267, 285, 301, 302, 305, 313, 323, 326, 333, 337, 350, 395, 405], "ζ = 1/2": [47, 52, 54, 57, 66, 86, 137, 137, 144, 152, 181, 181, 188, 201, 232, 248, 264, 267, 286, 302, 303, 306, 310, 323, 326, 333, 338, 350, 393, 406]}}, "density_of_states": {"bin_width_cm-1": 25, "percent_of_modes": [0, 0, 1, 4, 6, 6, 8, 9, 10, 5, 8, 11, 9, 10, 4, 3, 3], "percent_imaginary": "<0.1"}, "mean_frequency_cm-1": null, "zero_point_energy_meV_per_atom": null, "vibrational_entropy_J_per_K_mol_atoms": null, "isochoric_heat_capacity_J_per_K_mol_atoms": null}, "ground_state": {"method": "r²SCAN", "program": "our DFT code", "energy_above_hull_meV_per_atom": 91, "magnetic_order": "antiferromagnetic"}, "notes_on_the_results": {"notes": ["There are imaginary modes at 2 of the 14 wavevectors that were calculated. The lowest calculated mode is 39i cm⁻¹ at q = (0, 1/2, 0). It has 49% of its kinetic energy on Fe, 40% on Al and 11% on Ga. Al moves furthest. So in r²SCAN the crystal would distort at 0 K, but that functional can invent such a mode in a magnetic metal. In our test it gave a stable ferromagnet (hcp Co) a mode of about 250i cm⁻¹ in two codes, where PBEsol has a real one at 266 cm⁻¹.", "The sums over the modes don't count as values, since they need every mode to be real. With every imaginary mode taken as a real one of the same size, the sums over the zone give a mean frequency of 242 cm⁻¹, a zero-point energy of 45.0 meV per atom, and at 298 K an entropy of 24.8 and a heat capacity of 22.0 J/(K·mol of atoms). The lowest gap in the spectrum runs from 369 to 388 cm⁻¹.", "The forces are those of its calculated antiferromagnetic order at 0 K.", "The remaining notes are on the crystal's structure and ground state.", "The crystal's relaxation began in space group P4/mmm with 10 atoms in the primitive cell, and didn't keep that symmetry."]}, "run_times": {"this_property": ["Our DFT code, r²SCAN single point, 112 runs (spin-polarised): from 27 s (20 atoms, 240 k-points) to 21 min (80 atoms, 60 k-points) on 16 vCPUs, summing to 10 h.", "phonopy, phonon spectrum and thermal properties from given force constants (10 atoms): 2 s on 4 vCPUs (AMD EPYC).", "phonopy, phonon density of states from given force constants (10 atoms): 1 s on 4 vCPUs (AMD EPYC).", "phonopy, phonon dispersion from given force constants (10 atoms): 1 s on 4 vCPUs (AMD EPYC).", "Together these used 162 vCPU-hours."]}}